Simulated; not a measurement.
{"formula": "TaVS", "space_group": "P2_1/c", "property": "optical response and colour of a metal", "method": {"name": "r²SCAN", "program": "dft", "known_error": "In our tests on 21 metals, its reflectance near 633 nm missed the measured one by 4 percentage points in the median, but by 19 to 28 in copper, TiN and AuAl₂, and in an earlier test by 38 in VN."}, "notes": ["The spectrum is that of independent particles, without local fields or spin–orbit coupling. The free electrons' damping isn't calculated, but taken as 0.1 eV. The transitions between bands are smeared by 0.1 eV, and their lifetimes, which would smooth peaks and dips, are left out.", "A reflectance is a flat surface's at normal incidence, and the colour is that of its mirror reflection in daylight. They and ε are means over polarisations. The film is free-standing and has that mean ε, and the sunlight is AM1.5G. The sphere is far smaller than the wavelength, and a value for a range is a mean over photon energy.", "The lowest plasmon is taken as the first energy at which ε₁ rises through zero with an ε₂ under 2, or under 5 if that zero is sharp. The strongest peak of energy loss can lie far higher. Over 8 eV ε₁ often grazes zero, so the plasmon can be many eV wide, and another zero could have counted. Its energy hasn't been tested against measurement."], "values": {"unscreened_plasma_energy_of_free_electrons_eV": 3.0, "least_unscreened_plasma_energy_over_polarisations_eV": 2.89, "polarisation_of_plasmon_and_onset": "none, as they are those of the mean ε", "lowest_plasmon_eV": 22.65, "interband_onset_eV": null, "reflectance_percent": {"450 nm": 55, "550 nm": 55, "633 nm": 54, "650 nm": 54}, "permittivity_at_633_nm": {"ε1": 7.0, "ε2": 26}, "interband_ε2": {"0.5 eV": 64, "0.75 eV": 46, "1 eV": 40, "1.25 eV": 32, "1.5 eV": 28, "2 eV": 25, "3 eV": 20, "5 eV": 9.4}, "colour_CIELAB": {"L*": 79, "a*": -1, "b*": 0, "C*": 1}, "sunlight_absorbed_by_an_opaque_piece_percent": 43, "daylight_through_a_10_nm_film_percent": 17, "width_of_hyperbolic_range_eV": 0.0, "absorption_of_a_small_sphere_in_water_um2_per_um3": {"400 to 700 nm": 11, "700 to 1350 nm": 4.2}, "mean_interband_ε2_from_800_to_2500_nm": 40}, "structure": {"cell": {"a": 5.647, "b": 5.11, "c": 6.343, "beta": 106.38}, "sites": [["Ta", "4e", 0.0396, 0.2467, 0.3866], ["V", "4e", 0.3843, 0.7496, 0.471], ["S", "4e", 0.3444, 0.0784, 0.2113]], "relaxed_in": "r²SCAN", "starting_structure": "a calculated one from the Alexandria database"}, "ground_state": {"method": "r²SCAN", "program": "dft", "energy_above_hull_meV_per_atom": 208, "magnetic_order": "none"}, "notes_on_the_results": {"notes": ["The free electrons' plasma energy is 3.00 eV (3.2 along b, 2.9 perpendicular to the bc plane and 2.9 along c). The mean ε₁ first rises through zero at 0.61 eV, but with an ε₂ of 57 that is too damped to count as a plasmon. The lowest zero that is sharp, or has little loss, is the plasmon at 22.65 eV.", "The mean ε₂ of the transitions between bands is already over 1 at 0.3 eV, the lowest energy that is looked at, so no onset is given. A clear window, in which it stays under 1 just above the plasmon, is looked for only where the plasmon lies under 5 eV.", "At 633 nm, depending on the polarisation, the reflectance runs from 52 to 56%, a contrast of 5 points by the unrounded values.", "The absorption of a small sphere of it in water has no strong, clear peak between 0.5 and 5 eV, but rises to 55 μm² per μm³ by 5 eV. The sphere's plasmon needs ε₁ near −3.5 and a small ε₂.", "From 7.08 eV to 7.92 eV, ε₁ is negative for one polarisation and positive for another, and that is the widest of several such stretches. But to count as hyperbolic it has to be larger in size than ε₂ in both, and no such range is 0.05 eV wide. Within that stretch it comes nearest at 7.53 eV, where ε is −0.69 + 5.3i along a and 0.68 + 5.4i along b."]}, "run_times": {"this_property": ["r²SCAN single point with independent-particle optics (12 atoms, 336 k-points, 168-point k-mesh for the optics, 160 bands, k·p interpolation between the k-points): 42 s on 16 vCPUs (AMD EPYC)."]}}